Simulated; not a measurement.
{"formula": "NaAu(IO3)4", "space_group": "P1", "property": "point defect", "of": {"defect": "interstitial Na"}, "method": {"name": "r²SCAN supercell at one k-point, searched from several starting structures in PBEsol, corrected for its size, and set against HSE06's band edges", "program": "VASP 6.6.1, with our DFT code for the band edges and the permittivity, and pydefect 0.10.1 for the correction"}, "notes": ["Charges from +1 to −1 were calculated, in a supercell of 72 atoms whose images lie 10.4 Å apart. There, at one mean-value k-point, away from Γ, VASP relaxed seven defect structures with PBEsol, and then, with r²SCAN, the best at each charge that the defect held. A relaxation stops, often at its first step in the second functional, once it is predicted to gain under 4 meV more in the first or 8 meV in the second, and that gain is counted. One that runs out of steps may have up to 50 meV left. The size correction (after Kumagai and Oba) uses a static permittivity of 7.1 to 10.3 by axis.", "Only its likeliest places were calculated, so a lower one may have been missed. Only the nearest neighbours are listed, so longer bonds may be left out.", "The remaining notes are on the crystal's structure and ground state.", "A real form can lie above another if it is made at high pressure or temperature. DFT can also misrank two forms, as r²SCAN puts rutile above anatase, and hcp Co above bcc.", "In our tests on compounds of Rh, Ir, Pd, Pt or Au with oxygen or a halogen, the gap in r²SCAN was typically 30 to 50% narrower than HSE06's, which may itself be too wide."], "caution": "Some of these results are doubtful; see the notes after them.", "structure": {"cell": {"a": 5.56, "b": 7.022, "c": 8.223, "alpha": 106.17, "beta": 95.71, "gamma": 110.17}, "sites": [["Na", "1a", -0.0083, -0.007, 0.0094], ["Au", "1a", 0.2297, 0.0044, 0.464], ["I", "1a", 0.3263, 0.6311, 0.1607], ["I", "1a", 0.331, 0.7065, 0.6967], ["I", "1a", 0.6397, 0.3518, 0.8476], ["I", "1a", 0.708, 0.3058, 0.3309], ["O", "1a", 0.0369, 0.382, 0.0881], ["O", "1a", 0.089, 0.7833, 0.5749], ["O", "1a", 0.1112, 0.7863, 0.2296], ["O", "1a", 0.1803, 0.7228, 0.8811], ["O", "1a", 0.3134, 0.233, 0.691], ["O", "1a", 0.3508, 0.2209, 0.3452], ["O", "1a", 0.4657, 0.6452, 0.3725], ["O", "1a", 0.4893, 0.3127, 0.0283], ["O", "1a", 0.6051, 0.9645, 0.7715], ["O", "1a", 0.6492, 0.6214, 0.8821], ["O", "1a", 0.7081, 0.046, 0.221], ["O", "1a", 0.8456, 0.3395, 0.5509]], "relaxed_in": "r²SCAN", "starting_structure": "a measured one from the Crystallography Open Database"}, "values": {"stable_charges": null, "transition_levels": null, "formation_energy_with_fermi_level_at_valence_band_top_eV": null, "formation_energy_with_fermi_level_in_mid_gap_eV": null}, "ground_state": {"method": "r²SCAN", "program": "our DFT code", "energy_above_hull_meV_per_atom": 7, "magnetic_order": "none"}, "notes_on_the_results": {"notes": ["The band edges are HSE06's, by our DFT code, 3.6 eV apart. Aligned by the mean electrostatic potential, HSE06's valence-band top lies 0.65 eV below r²SCAN's, and its conduction-band bottom 0.41 eV above r²SCAN's, whose gap is 2.53 eV with the supercell's settings. These values leave out spin–orbit coupling, which hardly changes the ground state's gap. Unless it is said below, a deep level stays put while those edges move, so its depth changes by that edge's shift.", "The defect's levels aren't settled, since at a charge of −1 a run didn't finish or didn't settle.", "The study goes on without counting those runs of the defect, so none of the numbers below is settled. As the Fermi level rises through the gap, the defect's charge goes from +1 to 0, then −1. (+1/0) lies 2.56 eV above the valence-band top and 1.03 eV below the conduction-band bottom. (0/−1) lies 3.35 eV above the valence-band top and 0.25 eV below the conduction-band bottom. A missing state could only deepen the donor level.", "At a charge of +1, it has 4 O at 2.22 to 2.54 Å. At a charge of 0, with one unpaired electron and 54% of the atoms' spin on one Au, it has 5 O at 2.26 to 2.70 Å. At a charge of −1, it has 5 O at 2.26 to 2.72 Å.", "Formation energy, not settled: 0.59 eV with the Fermi level in mid-gap (−1.20 eV at the valence-band top and 1.11 eV at the conduction-band bottom), with a chemical potential, counted from the element at 0 K, of −3.90 eV for Na, in equilibrium with solid Au₂O₃ from the Materials Project and solid NaIO₃ from the Materials Project. By these energies the crystal can't form from I₂ and O₂ at 1000 K and 1 bar (−1.06 eV for I and −1.10 eV for O), so the growth that needs the least of those gases is taken, whether or not it is the best. Where the energy is below zero, the defect would form until it had moved the Fermi level.", "At a charge of 0 the defect can capture a hole from the valence-band top, which frees 2.56 eV. Its luminescence isn't settled, since its levels aren't, so these numbers are only for information. The atoms then move, by 4.3 amu^½ Å in mass-weighted distance, and give 1.03 eV to phonons, so the emission peaks at 1.53 eV. Of that relaxation, 0.24 eV is the correction for the cell's size, mostly for the ions' polarisation beyond it. The motion and its forces are only those within the cell. By the forces that set off that motion, the phonons' mean energy is 61 meV, and so the Huang–Rhys factor is 17. That makes the band 0.59 eV wide at half its height in the cold, and 0.65 eV at 300 K. The two states' parabolas cross 0.57 eV up, which is the classical barrier to capture without light. Any error in HSE06's gap passes into these energies.", "At a charge of −1 at least one starting structure didn't settle, or rearranged the whole cell, and is left out. At a charge of −1 the defect has more electrons than its kind usually holds. The extra electrons may be trapped on the host's atoms beside it, and no run shows whether they would be lower if trapped far away.", "The remaining notes are on the crystal's structure and ground state.", "The crystal lies 7 meV per atom above another structure of this formula, a measured one (COD 4336341) in space group P2_1/c."], "on_the_method": {"known_error": "This sort of defect wasn't checked systematically, but donors' levels deeper than 0.1 eV were 0.4 eV from measured ones on average, and anion vacancies' 0.6 eV; formation energies were 0.5 eV off for Schottky and Frenkel pairs, nearly all in halides, and a like calculation of neutral oxygen vacancies was 0.8 eV off."}}, "run_times": {"this_property": ["Our DFT code, r²SCAN single point (18 atoms, 48 k-points): 43 s on 4 vCPUs (Intel Xeon).", "Our DFT code, HSE06 single point with band energies (18 atoms, 48 k-points, bands at 5 k-points): 3.5 min on 16 vCPUs (AMD EPYC).", "Our DFT code, r²SCAN single point with band energies (18 atoms, 72 k-points, bands at 4 k-points): 12 s on 16 vCPUs (AMD EPYC).", "Our DFT code, r²SCAN DFPT Γ-point phonons, permittivity and Born charges with their ground state (18 atoms, 60 k-points, further k-points of its own for the field's response): 1.8 min on 16 vCPUs (AMD EPYC).", "pydefect, finite-size charge corrections, 9 runs: 3 to 4 s each on 4 vCPUs (AMD EPYC), summing to 30 s.", "Its runs, timed or not, include those on the perfect crystal, and any on an element, but not those behind its hull of competing phases."]}}